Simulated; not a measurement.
{"series": "Guests put into the same voids of amorphous TaB₂", "what_changes": "the guest", "about": "These values are gathered from the members' own records, and the series may have further members that aren't given here. A pair of members is compared in the methods that have both. The methods disagree on it if two put it in opposite orders, each by more than any stated margin, and it's otherwise too close to tell if one is within that margin. Signs are counted likewise. A percentage is null where the mean size is within the margin. Agreement between methods doesn't show that they're right.", "quantities": [{"quantity": "the mean solution energy of an extra atom that was put into a void, against its element, in eV", "methods_and_checks": ["Plane-wave PAW DFT, on paths that a learned potential proposed, in cells of 100 to 120 atoms that learned potentials quenched. The other methods are single points on them, and PBEsol's and RPBE's are scaled to their own volumes. This missed its check. It rests on three loose measurements of Cu's activation energy, with a mark of 25% on average. The last probably includes the energy of solution, and our mean top over the element is 58% under it. We found no value that we could use for amorphous Ta–N, Ta–Si–N, Ti–Si–N, W–N or a carbide. In 32 scored cases in metallic glasses the same barrier was on average 53% off, and too low in all. So these single hops' barriers and rates shouldn't be taken for those of long-range diffusion. No solution energy was checked. Sites differ, so in nitrides and carbides a case's mean solution energy has a standard error of about 0.24 eV (34% of its typical size), and its mean barrier one of 0.23 eV (18%). In other hosts those are 0.16 eV (26%) and 0.18 eV (16%)."], "members": [{"member": "Li", "note": "In 1 of 6 places it took a host atom's site. Its record has doubts on 2 of 6 places.", "r²SCAN": -0.32, "PBEsol": -0.46, "RPBE": -0.24}, {"member": "Be", "note": "In 1 of 6 places it took a host atom's site. Its record has doubts on 1 of 6 places.", "r²SCAN": -0.23, "PBEsol": -0.5, "RPBE": -0.29}, {"member": "B", "r²SCAN": 0.45, "PBEsol": 0.2, "RPBE": 0.38}, {"member": "Mg", "note": "Its record has doubts on 2 of 6 places.", "r²SCAN": 1.09, "PBEsol": 0.98, "RPBE": 1.14}, {"member": "Al", "note": "In 1 of 6 places it took a host atom's site. Its record has doubts on 2 of 6 places.", "r²SCAN": 0.51, "PBEsol": 0.24, "RPBE": 0.51}, {"member": "Si", "note": "In 3 of 6 places it took a host atom's site. Its record has doubts on 1 of 6 places.", "PBEsol": 0.33, "RPBE": 0.71}, {"member": "P", "note": "In 4 of 6 places it took a host atom's site.", "PBEsol": 0.5, "RPBE": 0.92}, {"member": "K", "r²SCAN": 5.22, "PBEsol": 4.9, "RPBE": 5.44}, {"member": "V", "PBEsol": -0.96, "RPBE": -0.69}, {"member": "Cr"}, {"member": "Mn"}, {"member": "Fe"}, {"member": "Co"}, {"member": "Ni"}, {"member": "Cu", "note": "In 1 of 6 places it took a host atom's site. Its record has doubts on 1 of 6 places.", "PBEsol": 0.37, "RPBE": 0.66}, {"member": "Zn", "note": "In 1 of 6 places it took a host atom's site. Its record has doubts on 1 of 6 places.", "r²SCAN": 1.2, "PBEsol": 0.98, "RPBE": 1.28}, {"member": "Ga", "note": "In 4 of 6 places it took a host atom's site. Its record has doubts on 2 of 6 places.", "r²SCAN": 1.42, "PBEsol": 1.16, "RPBE": 1.45}, {"member": "Ge", "note": "In 4 of 6 places it took a host atom's site. Its record has doubts on 1 of 6 places.", "r²SCAN": 1.77, "PBEsol": 1.24, "RPBE": 1.65}, {"member": "Y", "note": "In 3 of 6 places it took a host atom's site.", "r²SCAN": 0.84, "PBEsol": 0.59, "RPBE": 0.82}, {"member": "Zr", "note": "In 2 of 6 places it took a host atom's site. Its record has doubts on 1 of 6 places.", "r²SCAN": -0.72, "PBEsol": -0.96, "RPBE": -0.71}, {"member": "Nb", "note": "In 1 of 6 places it took a host atom's site. Its record has doubts on 1 of 6 places.", "r²SCAN": -0.26, "PBEsol": -0.5, "RPBE": -0.27}, {"member": "Mo", "note": "In 2 of 6 places it took a host atom's site. Its record has doubts on 2 of 6 places.", "RPBE": 0.09}, {"member": "Ru", "note": "In 2 of 6 places it took a host atom's site.", "r²SCAN": -0.27, "PBEsol": -0.47, "RPBE": -0.3}, {"member": "Rh", "note": "In 2 of 6 places it took a host atom's site. Its record has doubts on 1 of 6 places.", "r²SCAN": -0.3, "PBEsol": -0.57, "RPBE": -0.32}, {"member": "Pd", "note": "In 1 of 6 places it took a host atom's site. Its record has doubts on 2 of 6 places.", "r²SCAN": 0.6, "PBEsol": 0.26, "RPBE": 0.55}, {"member": "Ag", "note": "In 2 of 6 places it took a host atom's site. Its record has doubts on 2 of 6 places.", "PBEsol": 2.57, "RPBE": 2.89}, {"member": "In", "note": "In 2 of 6 places it took a host atom's site. Its record has doubts on 2 of 6 places.", "r²SCAN": 3.74, "PBEsol": 3.38, "RPBE": 3.77}, {"member": "Sn", "note": "In 2 of 6 places it took a host atom's site. Its record has doubts on 2 of 6 places.", "r²SCAN": 3.38, "PBEsol": 2.97, "RPBE": 3.21}, {"member": "Sb", "note": "In 4 of 6 places it took a host atom's site. Its record has doubts on 2 of 6 places.", "r²SCAN": 3.73, "PBEsol": 3.23, "RPBE": 3.48}, {"member": "La", "note": "In 2 of 6 places it took a host atom's site. Its record has doubts on 2 of 6 places.", "r²SCAN": 2.86, "PBEsol": 2.41, "RPBE": 2.62}, {"member": "Hf", "note": "In 1 of 6 places it took a host atom's site. Its record has doubts on 3 of 6 places.", "PBEsol": -0.85, "RPBE": -0.55}, {"member": "Ta", "note": "In 1 of 6 places it took a host atom's site.", "PBEsol": -0.37}, {"member": "W", "note": "In 2 of 6 places it took a host atom's site. Its record has doubts on 2 of 6 places.", "r²SCAN": 0.56, "PBEsol": 0.21, "RPBE": 0.45}, {"member": "Re", "note": "In 3 of 6 places it took a host atom's site. Its record has doubts on 2 of 6 places.", "r²SCAN": 0.21, "PBEsol": 0.02, "RPBE": 0.18}, {"member": "Ir", "note": "In 1 of 6 places it took a host atom's site. Its record has doubts on 1 of 6 places.", "r²SCAN": 0.25, "PBEsol": 0.01, "RPBE": 0.22}, {"member": "Pt", "note": "In 3 of 6 places it took a host atom's site. Its record has doubts on 1 of 6 places.", "PBEsol": 0.09, "RPBE": 0.26}, {"member": "Au", "note": "In 5 of 6 places it took a host atom's site. Its record has doubts on 1 of 6 places.", "r²SCAN": 1.86, "PBEsol": 1.54, "RPBE": 1.8}, {"member": "Bi", "note": "In 4 of 6 places it took a host atom's site. Its record has doubts on 1 of 6 places.", "r²SCAN": 4.86, "PBEsol": 4.24, "RPBE": 4.54}]}, {"quantity": "the mean barrier of the lowest single hop that was found from where it came to rest, in eV", "methods_and_checks": ["Plane-wave PAW DFT, on paths that a learned potential proposed, in cells of 100 to 120 atoms that learned potentials quenched. The other methods are single points on them, and PBEsol's and RPBE's are scaled to their own volumes. This missed its check. It rests on three loose measurements of Cu's activation energy, with a mark of 25% on average. The last probably includes the energy of solution, and our mean top over the element is 58% under it. We found no value that we could use for amorphous Ta–N, Ta–Si–N, Ti–Si–N, W–N or a carbide. In 32 scored cases in metallic glasses the same barrier was on average 53% off, and too low in all. So these single hops' barriers and rates shouldn't be taken for those of long-range diffusion. No solution energy was checked. Sites differ, so in nitrides and carbides a case's mean solution energy has a standard error of about 0.24 eV (34% of its typical size), and its mean barrier one of 0.23 eV (18%). In other hosts those are 0.16 eV (26%) and 0.18 eV (16%)."], "members": [{"member": "Li", "note": "In 1 of 6 places it took a host atom's site. Its record has doubts on 2 of 6 places.", "PBEsol": 2.34, "RPBE": 2.12}, {"member": "Be", "note": "In 1 of 6 places it took a host atom's site. Its record has doubts on 1 of 6 places.", "r²SCAN": 1.46, "PBEsol": 1.56, "RPBE": 1.4}, {"member": "B", "r²SCAN": 0.99, "PBEsol": 0.96, "RPBE": 0.92}, {"member": "Mg", "note": "Its record has doubts on 2 of 6 places.", "r²SCAN": 2.29, "PBEsol": 2.28}, {"member": "Al", "note": "In 1 of 6 places it took a host atom's site. Its record has doubts on 2 of 6 places.", "PBEsol": 2.14, "RPBE": 1.94}, {"member": "Si", "note": "In 3 of 6 places it took a host atom's site. Its record has doubts on 1 of 6 places.", "r²SCAN": 1.6, "PBEsol": 1.65, "RPBE": 1.51}, {"member": "P", "note": "In 4 of 6 places it took a host atom's site.", "r²SCAN": 1.87, "PBEsol": 2.04, "RPBE": 1.81}, {"member": "K", "note": "5 of 6 places gave a value.", "r²SCAN": 1.98, "PBEsol": 2.12, "RPBE": 1.88}, {"member": "V", "r²SCAN": 3.06, "PBEsol": 3.06, "RPBE": 2.82}, {"member": "Cr"}, {"member": "Mn"}, {"member": "Fe"}, {"member": "Co"}, {"member": "Ni"}, {"member": "Cu", "note": "In 1 of 6 places it took a host atom's site. Its record has doubts on 1 of 6 places.", "r²SCAN": 1.78, "PBEsol": 1.82, "RPBE": 1.68}, {"member": "Zn", "note": "In 1 of 6 places it took a host atom's site. Its record has doubts on 1 of 6 places.", "r²SCAN": 1.72, "PBEsol": 1.76, "RPBE": 1.61}, {"member": "Ga", "note": "In 4 of 6 places it took a host atom's site. Its record has doubts on 2 of 6 places.", "r²SCAN": 2.2, "PBEsol": 2.2, "RPBE": 2.06}, {"member": "Ge", "note": "In 4 of 6 places it took a host atom's site. Its record has doubts on 1 of 6 places.", "r²SCAN": 1.96, "PBEsol": 1.91, "RPBE": 1.84}, {"member": "Y", "note": "4 of 6 places gave a value. In 3 of 6 places it took a host atom's site.", "r²SCAN": 3.64, "PBEsol": 3.72, "RPBE": 3.43}, {"member": "Zr", "note": "5 of 6 places gave a value. In 2 of 6 places it took a host atom's site. Its record has doubts on 1 of 6 places.", "r²SCAN": 3.29, "PBEsol": 3.41, "RPBE": 3.13}, {"member": "Nb", "note": "In 1 of 6 places it took a host atom's site. Its record has doubts on 1 of 6 places.", "r²SCAN": 3.15, "PBEsol": 3.25, "RPBE": 2.97}, {"member": "Mo", "note": "In 2 of 6 places it took a host atom's site. Its record has doubts on 2 of 6 places.", "r²SCAN": 2.74, "PBEsol": 2.76, "RPBE": 2.6}, {"member": "Ru", "note": "In 2 of 6 places it took a host atom's site.", "r²SCAN": 2.21, "PBEsol": 2.27, "RPBE": 2.08}, {"member": "Rh", "note": "In 2 of 6 places it took a host atom's site. Its record has doubts on 1 of 6 places.", "r²SCAN": 1.97, "PBEsol": 1.99, "RPBE": 1.81}, {"member": "Pd", "note": "In 1 of 6 places it took a host atom's site. Its record has doubts on 2 of 6 places.", "r²SCAN": 1.93, "PBEsol": 1.88, "RPBE": 1.78}, {"member": "Ag", "note": "In 2 of 6 places it took a host atom's site. Its record has doubts on 2 of 6 places.", "PBEsol": 2.22, "RPBE": 2.1}, {"member": "In", "note": "In 2 of 6 places it took a host atom's site. Its record has doubts on 2 of 6 places.", "r²SCAN": 2.13, "PBEsol": 2.23, "RPBE": 2.01}, {"member": "Sn", "note": "In 2 of 6 places it took a host atom's site. Its record has doubts on 2 of 6 places.", "r²SCAN": 2.7, "PBEsol": 2.88, "RPBE": 2.58}, {"member": "Sb", "note": "In 4 of 6 places it took a host atom's site. Its record has doubts on 2 of 6 places.", "r²SCAN": 2.54, "PBEsol": 2.62, "RPBE": 2.38}, {"member": "La", "note": "4 of 6 places gave a value. In 2 of 6 places it took a host atom's site. Its record has doubts on 2 of 6 places.", "r²SCAN": 4.16, "PBEsol": 4.02, "RPBE": 3.96}, {"member": "Hf", "note": "In 1 of 6 places it took a host atom's site. Its record has doubts on 3 of 6 places.", "r²SCAN": 3.22, "PBEsol": 3.19, "RPBE": 3.03}, {"member": "Ta", "note": "In 1 of 6 places it took a host atom's site.", "r²SCAN": 2.84, "PBEsol": 2.8, "RPBE": 2.68}, {"member": "W", "note": "In 2 of 6 places it took a host atom's site. Its record has doubts on 2 of 6 places.", "r²SCAN": 3.0, "PBEsol": 3.04, "RPBE": 2.85}, {"member": "Re", "note": "In 3 of 6 places it took a host atom's site. Its record has doubts on 2 of 6 places.", "r²SCAN": 2.64, "PBEsol": 2.63, "RPBE": 2.5}, {"member": "Ir", "note": "In 1 of 6 places it took a host atom's site. Its record has doubts on 1 of 6 places.", "r²SCAN": 1.82, "PBEsol": 1.87, "RPBE": 1.72}, {"member": "Pt", "note": "In 3 of 6 places it took a host atom's site. Its record has doubts on 1 of 6 places.", "r²SCAN": 2.0, "PBEsol": 1.89, "RPBE": 1.84}, {"member": "Au", "note": "In 5 of 6 places it took a host atom's site. Its record has doubts on 1 of 6 places.", "PBEsol": 2.17, "RPBE": 2.0}, {"member": "Bi", "note": "3 of 6 places gave a value. In 4 of 6 places it took a host atom's site. Its record has doubts on 1 of 6 places.", "PBEsol": 4.22, "RPBE": 3.87}]}, {"quantity": "the mean energy at that hop's top, against the guest's element, in eV", "methods_and_checks": ["Plane-wave PAW DFT, on paths that a learned potential proposed, in cells of 100 to 120 atoms that learned potentials quenched. The other methods are single points on them, and PBEsol's and RPBE's are scaled to their own volumes. This missed its check. It rests on three loose measurements of Cu's activation energy, with a mark of 25% on average. The last probably includes the energy of solution, and our mean top over the element is 58% under it. We found no value that we could use for amorphous Ta–N, Ta–Si–N, Ti–Si–N, W–N or a carbide. In 32 scored cases in metallic glasses the same barrier was on average 53% off, and too low in all. So these single hops' barriers and rates shouldn't be taken for those of long-range diffusion. No solution energy was checked. Sites differ, so in nitrides and carbides a case's mean solution energy has a standard error of about 0.24 eV (34% of its typical size), and its mean barrier one of 0.23 eV (18%). In other hosts those are 0.16 eV (26%) and 0.18 eV (16%)."], "members": [{"member": "Li", "note": "In 1 of 6 places it took a host atom's site. Its record has doubts on 2 of 6 places.", "r²SCAN": 1.92, "PBEsol": 1.89, "RPBE": 1.88}, {"member": "Be", "note": "In 1 of 6 places it took a host atom's site. Its record has doubts on 1 of 6 places.", "r²SCAN": 1.23, "PBEsol": 1.07, "RPBE": 1.11}, {"member": "B", "r²SCAN": 1.45, "PBEsol": 1.16, "RPBE": 1.3}, {"member": "Mg", "note": "Its record has doubts on 2 of 6 places.", "r²SCAN": 3.38, "PBEsol": 3.26, "RPBE": 3.25}, {"member": "Al", "note": "In 1 of 6 places it took a host atom's site. Its record has doubts on 2 of 6 places.", "r²SCAN": 2.63, "PBEsol": 2.38, "RPBE": 2.45}, {"member": "Si", "note": "In 3 of 6 places it took a host atom's site. Its record has doubts on 1 of 6 places.", "r²SCAN": 2.42, "PBEsol": 1.98, "RPBE": 2.22}, {"member": "P", "note": "In 4 of 6 places it took a host atom's site.", "r²SCAN": 2.9, "PBEsol": 2.53, "RPBE": 2.73}, {"member": "K", "note": "5 of 6 places gave a value.", "r²SCAN": 7.44, "PBEsol": 7.27, "RPBE": 7.57}, {"member": "V", "r²SCAN": 2.29, "PBEsol": 2.1, "RPBE": 2.13}, {"member": "Cr"}, {"member": "Mn"}, {"member": "Fe"}, {"member": "Co"}, {"member": "Ni"}, {"member": "Cu", "note": "In 1 of 6 places it took a host atom's site. Its record has doubts on 1 of 6 places.", "r²SCAN": 2.41, "PBEsol": 2.19, "RPBE": 2.33}, {"member": "Zn", "note": "In 1 of 6 places it took a host atom's site. Its record has doubts on 1 of 6 places.", "r²SCAN": 2.92, "PBEsol": 2.74, "RPBE": 2.88}, {"member": "Ga", "note": "In 4 of 6 places it took a host atom's site. Its record has doubts on 2 of 6 places.", "r²SCAN": 3.62, "PBEsol": 3.36, "RPBE": 3.51}, {"member": "Ge", "note": "In 4 of 6 places it took a host atom's site. Its record has doubts on 1 of 6 places.", "r²SCAN": 3.74, "PBEsol": 3.15, "RPBE": 3.48}, {"member": "Y", "note": "4 of 6 places gave a value. In 3 of 6 places it took a host atom's site.", "r²SCAN": 4.37, "PBEsol": 4.2, "RPBE": 4.12}, {"member": "Zr", "note": "5 of 6 places gave a value. In 2 of 6 places it took a host atom's site. Its record has doubts on 1 of 6 places.", "r²SCAN": 2.72, "PBEsol": 2.66, "RPBE": 2.56}, {"member": "Nb", "note": "In 1 of 6 places it took a host atom's site. Its record has doubts on 1 of 6 places.", "r²SCAN": 2.89, "PBEsol": 2.75, "RPBE": 2.69}, {"member": "Mo", "note": "In 2 of 6 places it took a host atom's site. Its record has doubts on 2 of 6 places.", "r²SCAN": 2.93, "PBEsol": 2.61, "RPBE": 2.68}, {"member": "Ru", "note": "In 2 of 6 places it took a host atom's site.", "r²SCAN": 1.93, "PBEsol": 1.8, "RPBE": 1.78}, {"member": "Rh", "note": "In 2 of 6 places it took a host atom's site. Its record has doubts on 1 of 6 places.", "r²SCAN": 1.67, "PBEsol": 1.42, "RPBE": 1.49}, {"member": "Pd", "note": "In 1 of 6 places it took a host atom's site. Its record has doubts on 2 of 6 places.", "r²SCAN": 2.53, "PBEsol": 2.15, "RPBE": 2.33}, {"member": "Ag", "note": "In 2 of 6 places it took a host atom's site. Its record has doubts on 2 of 6 places.", "r²SCAN": 5.27, "PBEsol": 4.79, "RPBE": 4.99}, {"member": "In", "note": "In 2 of 6 places it took a host atom's site. Its record has doubts on 2 of 6 places.", "r²SCAN": 5.87, "PBEsol": 5.61, "RPBE": 5.78}, {"member": "Sn", "note": "In 2 of 6 places it took a host atom's site. Its record has doubts on 2 of 6 places.", "r²SCAN": 6.09, "PBEsol": 5.85, "RPBE": 5.79}, {"member": "Sb", "note": "In 4 of 6 places it took a host atom's site. Its record has doubts on 2 of 6 places.", "r²SCAN": 6.27, "PBEsol": 5.85, "RPBE": 5.86}, {"member": "La", "note": "4 of 6 places gave a value. In 2 of 6 places it took a host atom's site. Its record has doubts on 2 of 6 places.", "r²SCAN": 7.45, "PBEsol": 6.91, "RPBE": 6.96}, {"member": "Hf", "note": "In 1 of 6 places it took a host atom's site. Its record has doubts on 3 of 6 places.", "r²SCAN": 2.58, "PBEsol": 2.34, "RPBE": 2.48}, {"member": "Ta", "note": "In 1 of 6 places it took a host atom's site.", "r²SCAN": 2.69, "PBEsol": 2.43, "RPBE": 2.54}, {"member": "W", "note": "In 2 of 6 places it took a host atom's site. Its record has doubts on 2 of 6 places.", "r²SCAN": 3.56, "PBEsol": 3.25, "RPBE": 3.3}, {"member": "Re", "note": "In 3 of 6 places it took a host atom's site. Its record has doubts on 2 of 6 places.", "r²SCAN": 2.85, "PBEsol": 2.65, "RPBE": 2.68}, {"member": "Ir", "note": "In 1 of 6 places it took a host atom's site. Its record has doubts on 1 of 6 places.", "r²SCAN": 2.07, "PBEsol": 1.88, "RPBE": 1.94}, {"member": "Pt", "note": "In 3 of 6 places it took a host atom's site. Its record has doubts on 1 of 6 places.", "r²SCAN": 2.28, "PBEsol": 1.98, "RPBE": 2.1}, {"member": "Au", "note": "In 5 of 6 places it took a host atom's site. Its record has doubts on 1 of 6 places.", "r²SCAN": 3.98, "PBEsol": 3.71, "RPBE": 3.8}, {"member": "Bi", "note": "3 of 6 places gave a value. In 4 of 6 places it took a host atom's site. Its record has doubts on 1 of 6 places.", "r²SCAN": 8.6, "PBEsol": 8.12, "RPBE": 8.12}]}]}